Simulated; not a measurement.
{"formula": "CeOsSi3", "space_group": "I4mm", "property": "a calculation that gave no result", "of": {"calculation": "magnetocrystalline anisotropy", "settings": {"functional": "r2SCAN", "self-consistent": false}}, "method": {"name": "magnetocrystalline anisotropy, for the crystal as relaxed in r²SCAN", "program": "dft"}, "notes": ["The remaining notes are on the crystal's structure and ground state.", "r²SCAN leaves the 4f electron of trivalent Ce at the Fermi level, which can make an insulator a metal. A partly filled 4f shell has several states in r²SCAN, and a calculation can end in one that is up to 0.1 eV per atom above the lowest.", "r²SCAN can give a metal moments that are too large, or that the real one lacks, and can choose the wrong order."], "caution": "The crystal's structure or ground state is in some doubt; see the notes after the results.", "structure": {"cell": {"a": 4.211, "c": 9.985}, "sites": [["Ce", "2a", 0, 0, 0], ["Os", "2a", 0, 0, 0.3391], ["Si", "2a", 0, 0, 0.5734], ["Si", "4b", 0, 0.5, 0.2314]], "relaxed_in": "r²SCAN", "starting_structure": "a calculated one from the Materials Project"}, "ground_state": {"method": "r²SCAN", "program": "dft", "energy_above_hull_meV_per_atom": 0, "magnetic_order": "antiferromagnetic", "kind_of_order_is_decided_in_this_method": false}, "notes_on_the_results": {"notes": ["The anisotropy is not settled, since the spins' response to spin–orbit coupling could not be solved.", "The remaining notes are on the crystal's structure and ground state.", "The magnetic order is undecided, since the lowest states are too close to rank with confidence."]}, "run_times": {"this_calculation": ["r²SCAN single point with force-theorem magnetic anisotropy, stopped by an error (10 atoms, 324 k-points, spin-polarised): 56 s on 16 vCPUs (AMD EPYC)."]}}